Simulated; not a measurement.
{"formula": "Cs3TlV2Br9", "space_group": "C2/m", "property": "relaxed structure and formation energy", "method": {"name": "r²SCAN+U+rVV10 (U = 1 eV on V)", "program": "our DFT code", "known_error": "On oxides and halides with a U in our tests, it missed measured formation enthalpies by 0.03 eV per atom and volumes by 2% on average. Its competing phases and elements may have used any of our builds. Put on one zero, their energies agreed within 0.13 meV per atom in nine of ten, but about one magnetic run in fifty ended in another state."}, "notes": ["A learned potential took the relaxation's first steps, and DFT finished it. No distortion of lower symmetry was looked for, except any that an order of spins or orbitals brings, so the crystal may be unstable against one.", "The values with spin–orbit coupling rest on a further run, with no atom moved and the spins started along c. All the others leave it out. In our tests on six compounds, our DFT code and VASP differed by 0.01 eV per atom on average in the coupling's effect on the formation energy.", "The hull is built from a list of measured and predicted phases of these elements, in the same method. Most of those were relaxed by a learned potential and then loosely by DFT, which in a few left the potential's cell as it was.", "The energies of the metals with a U, and of O₂, F₂ and Cl₂, each have a shift that is fitted to measured formation enthalpies.", "A label such as Cs1 counts that element's sites, in the structure's order.", "The formation energy is relative to bcc Cs, hcp Tl, V's fitted energy and solid Br₂.", "Our list of phases has no other structure of this formula, so none was compared.", "Its gap is called direct or indirect in the zone of the magnetic cell, which is twice as large as the crystal's primitive cell and folds its bands.", "In our tests on five chlorides and bromides, the gap in r²SCAN with a U was up to 1.5 eV too narrow.", "r²SCAN+U+rVV10 can choose the wrong magnetic order, or give one to a crystal that really has none.", "With a U, an order of the d orbitals can distort a crystal far more than it really does."], "caution": "Some of these results are doubtful; see the notes after them.", "values": {"formation_energy_eV_per_atom": -1.462, "energy_above_hull_meV_per_atom": 67, "band_gap_eV": 0.15, "gap_is_direct": true, "least_direct_gap_eV": 0.15, "density_g_per_cm3": 4.69, "volume_Å3_per_atom": 33.6, "magnetic_order": "antiferromagnetic", "kind_of_order_is_decided_in_this_method": true, "net_moment_μB_per_formula_unit": 0.0, "formation_energy_with_spin_orbit_eV_per_atom": -1.448, "band_gap_with_spin_orbit_eV": 0.15, "dimensions_of_bonding": 3, "is_polar": false, "nearest_neighbours_Å": {"V–Br": 2.53, "Tl–Br": 3.07, "Cs–Br": 3.79}, "neighbours": {"Cs1": "12 Br (6 at 3.79, 4 at 3.84 and 2 at 3.88 Å) [CsBr₁₂ cuboctahedron]", "Cs2": "12 Br at 3.86 to 4.12 Å [CsBr₁₂ cuboctahedron]", "Tl": "6 Br (2 at 3.07 and 4 at 3.08 Å) [TlBr₆ octahedron, angles 84 to 96°]", "V": "6 Br at 2.53 to 2.70 Å [VBr₆ octahedron]", "Br1 and Br2": "2 V at 2.63 to 2.70 Å (180° apart) and 4 Cs at 3.84 to 3.98 Å", "Br3 and Br4": "1 V at 2.53 to 2.54 Å, 1 Tl at 3.07 to 3.08 Å (V–Br–Tl 176°) and 4 Cs at 3.79 to 4.12 Å"}, "lowest_mixture_of_other_formulas": [{"formula": "Cs3V2Br9", "space_group": "P6_3/mmc", "share_of_atoms": 0.467, "formation_energy_eV_per_atom": -1.555, "structure_is_by_analogy": true}, {"formula": "CsVBr3", "space_group": "P6_3/mmc", "share_of_atoms": 0.333, "formation_energy_eV_per_atom": -1.617, "structure_is_from": "the Materials Project"}, {"formula": "TlBr", "space_group": "Pm-3m", "share_of_atoms": 0.133, "formation_energy_eV_per_atom": -0.954, "structure_is_from": "the Materials Project"}, {"formula": "CsBr", "space_group": "Pm-3m", "share_of_atoms": 0.067, "formation_energy_eV_per_atom": -2.06, "structure_is_from": "the Materials Project"}], "energy_above_that_mixture_meV_per_atom": 67}, "structure": {"cell": {"a": 13.281, "b": 7.751, "c": 9.79, "beta": 90.41}, "sites": [["Cs", "2a", 0, 0, 0], ["Cs", "4i", 0.3326, 0, 0.3357], ["Tl", "2c", 0, 0, 0.5], ["V", "4i", 0.3354, 0, 0.8485], ["Br", "2b", 0, 0.5, 0], ["Br", "4e", 0.25, 0.25, 0], ["Br", "4i", 0.179, 0, 0.6998], ["Br", "8j", 0.0887, 0.2672, 0.3022]], "relaxed_in": "r²SCAN+U+rVV10 (U = 1 eV on V)", "before_relaxation": {"source": "a calculated one from the Alexandria database", "space_group": "P-3m1", "cell": {"a": 7.811, "c": 10.084}, "sites": [["Cs", "1a", 0, 0, 0], ["Cs", "2d", "1/3", "2/3", 0.3178], ["Tl", "1b", 0, 0, 0.5], ["V", "2d", "1/3", "2/3", 0.8485], ["Br", "3e", 0.5, 0, 0], ["Br", "6i", 0.1793, 0.8207, 0.7038]]}}, "notes_on_the_results": {"notes": ["The crystal's relaxation began in space group P-3m1 with 15 atoms in the primitive cell, and didn't keep that symmetry.", "Through its 6 Br, Tl shares corners with 6 V. Through its 6 Br, V shares corners with 3 Tl and 3 V (V–Br–V 180°). That count leaves out Cs.", "Occupations of the d shells' natural orbitals, out of 1 for each spin, with U = 1 eV on V: V, majority 0.99 × 2, 0.58, 0.25, 0.23 and minority 0.18, 0.17, 0.05 × 3.", "The electrons with a U may settle in several states, and this is the lowest that a search found in this cell. The orbitals with a U have less symmetry than the starting structure, and the atoms were free to follow.", "Spin–orbit coupling changes the gap by at most a third, and on average narrows the direct gaps by under a third of the least one, so the bands are taken not to be inverted by it."]}, "run_times": {"relaxation_and_ground_state": ["The learned potential PET-OMat, first guess at the structure, which DFT may not use (15 atoms): 9 s on 4 vCPUs (Intel Xeon).", "Our DFT code, r²SCAN+U+rVV10 single point, 5 runs (15 atoms): from 22 s (36 k-points, spin-polarised, light settings) to 5.2 min (18 k-points, spin-polarised) on 4 vCPUs (Intel Xeon), summing to 6.9 min.", "Our DFT code, r²SCAN+U+rVV10 single point, 18 runs (spin-polarised): from 8 s (15 atoms, 36 k-points, light settings) to 2.5 min (30 atoms, 144 k-points) on 16 vCPUs, summing to 10 min.", "Our DFT code, r²SCAN+U+rVV10 search for the lowest filling of the orbitals, 2 runs (spin-polarised, light settings): 2.4 min (30 atoms, 4 k-points) and 11 min (15 atoms, 9 k-points) on 4 vCPUs (Intel Xeon).", "Our DFT code, r²SCAN+U+rVV10 search for the lowest filling of the orbitals (30 atoms, 4 k-points, spin-polarised, light settings): 19 min on 16 vCPUs (Intel Xeon).", "Our DFT code, r²SCAN+U+rVV10 relaxation, 4 runs (spin-polarised): from 32 s (15 atoms, 100 k-points, 6 steps) to 3.7 min (30 atoms, 45 k-points, 7 steps) on 16 vCPUs (Intel Xeon), summing to 7.3 min.", "Our DFT code, r²SCAN+U+rVV10 single point with band energies, 3 runs (30 atoms, spin-polarised): from 16 s (16 k-points, bands at 11 k-points) to 3.8 min (144 k-points, bands at 75 k-points) on 16 vCPUs, summing to 6.3 min.", "Our DFT code, r²SCAN+U+rVV10+SOC single point with band energies, 2 runs (30 atoms, 16 k-points): 68 s (with a search for the band edges over many further k-points) and 2.3 min (bands at 11 k-points) on 16 vCPUs.", "Together these used 14 vCPU-hours."]}}